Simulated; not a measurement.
{"material": "amorphous SiO₂/largely crystalline HfO₂ with an oxide layer of 75% Ho and 25% Ce", "family": "dipole layers between amorphous silica and largely crystalline hafnia", "design": {"dopant": "Ho", "codopant": "Ce", "share": 25}, "added_cations_1e14_per_cm2": {"Ce": 1.81, "Ho": 5.44}, "method": "Learned potentials made this structure. NEP89 quenched the two films, and PET-MAD relaxed them, and then, with every mass set to 25 u, melted the middle of the stack at 5000 K, held it at 3200 K for 4.5 ps, cooled it to 1400 K in 9 ps and then to 100 K, and relaxed it. r²SCAN in our DFT code at 500 eV (PAW, Γ point, dipole correction) then relaxed it for up to 12 steps, towards 0.12 eV/Å. Atoms tagged 0 stayed where the potentials put them, and those tagged 2 moved as one body. The undoped stacks' and crystalline oxides' values were calculated beforehand in our DFT code, with the same PAW files. A threshold shift is the vacuum step of a blank, which is the same stack with a layer of HfO₂, less this stack's. The learned potential is poor for open 4f shells, so it melted Y in place of Ho, and only the DFT relaxation tells the two apart. There Ho is trivalent, with its 4f electrons held in the core, so their levels are left out of the gap.", "check_against_measurements": "This method missed its check: for six elements, differences between mean shifts were 0.32 V off, where 0.25 was allowed and predicting no change gives 0.44. That supports a large change's direction, and not its size. The other quantities are unchecked. No measured shift was compared for Ce. No measured shift was compared for Ho.", "limits": "There is no silicon channel, gate metal or fixed charge, and the layer was put at the interface by hand. The potentials have no explicit long-range electrostatics. PET-MAD's energies favour large dipoles more than r²SCAN's do, so it probably exaggerates differences between layers. The slab's free faces can set its gap. The melt's height is fixed by an assumed volume for each oxide, which the added thickness mostly repeats.", "note": "This is one small glass. Its step scatters from glass to glass by 0.6 to 1.2 V, depending on the layer, so only the mean of many is a prediction. A state's shares are as our DFT code divides it among the atoms, and another division would give other shares.", "caution": "Some of these results are doubtful; see the notes after them.", "zero_of_the_shifts": "The blank only adds HfO₂ to HfO₂, which should shift nothing, yet its vacuum step lies 0.26 ± 0.05 V from that of the stack with no layer, for an unknown cause. So the zero of these shifts is unsure by about that much, and those from the blank were mostly more negative than the measured ones.", "threshold_shift_of_all_cells_V": {"mean": -0.411, "standard_error": 0.067, "cells": 126, "mean_from_the_stack_with_no_layer": -0.133}, "r2SCAN": {"vacuum_step_hafnia_less_silica_eV": -1.184, "slab_gap_eV": 1.118, "highest_filled_state_shares": {"O": 0.92, "Si": 0.0, "Hf": 0.0, "Ho": 0.06, "Ce": 0.01}, "lowest_empty_state_shares": {"O": 0.04, "Si": 0.0, "Hf": 0.0, "Ho": 0.0, "Ce": 0.95}, "threshold_shift_V": -0.711, "largest_force_left_eV_per_angstrom": 0.07, "dopants": {"Ce": {"effective_coordination_number": 5.61, "oxygen_bond_angstrom": 2.279, "share_of_its_oxygens_on_Si": 0.55, "share_of_its_oxygens_on_Hf": 0.36}, "Ho": {"effective_coordination_number": 5.33, "oxygen_bond_angstrom": 2.263, "share_of_its_oxygens_on_Si": 0.45, "share_of_its_oxygens_on_Hf": 0.59}}, "Si_O_Si_bridges": 41, "oxygens_on_one_Si": 14, "O_O_bonds": 0}, "structure_from_the_learned_potentials": {"cell_angstrom": [10.5, 10.5, 29.0], "elements": "O O O O Si Si O Si Si Si Si O O Si O O O O Si O O O Si O O O Si Si O Si Si Si Si O O O O Si O O O Si O Si O O O O Si O O O O O O Si Si O Si O O O O O Si O O O O Si O O Hf O O O O O O O O O O O O O O Hf O Hf O Hf O O Hf O O O O O Hf Hf O Hf O O O O O Hf O Hf Hf Hf O Hf O Hf O Hf O O O O O O Hf Hf Hf O Hf O O O Hf Hf Hf O O O O Hf Hf O O Ho O Ho O O O O Ho Ho Ho O Ce O Ho O O O O O Ce", "tags": "111001101011111101001001001001000101011101111011100000110100111010100101112111121122211222112212121121212222222112221212121211122212112121121112111111111111111111111", "positions_angstrom": [[1.537, 4.121, 10.99], [8.895, 6.909, 11.307], [1.788, 2.164, 16.211], [1.158, 9.436, 7.169], [10.282, 9.322, 7.975], [7.343, 6.696, 11.87], [0.354, 5.82, 12.72], [3.871, 9.848, 6.483], [1.46, 4.588, 12.578], [7.702, 5.45, 6.435], [4.185, 0.085, 9.376], [4.182, 6.675, 10.921], [0.864, 6.569, 10.312], [9.946, 5.808, 16.668], [8.262, 10.001, 11.039], [7.363, 4.969, 12.454], [6.388, 6.367, 6.235], [1.992, 10.393, 13.486], [8.786, 3.986, 8.828], [4.925, 8.612, 6.313], [10.272, 4.525, 9.064], [4.45, 1.598, 8.805], [5.206, 7.167, 6.996], [0.142, 0.737, 11.493], [5.641, 7.363, 8.561], [8.546, 9.056, 5.395], [3.643, 6.738, 12.444], [4.771, 2.083, 7.291], [7.656, 3.997, 5.7], [1.121, 5.066, 9.701], [1.164, 9.407, 5.557], [3.706, 4.853, 7.891], [9.131, 0.048, 5.798], [4.797, 4.933, 9.08], [3.899, 6.18, 6.956], [8.214, 3.5, 10.32], [9.299, 10.493, 7.428], [7.869, 3.462, 11.943], [6.526, 8.128, 11.519], [2.975, 6.096, 16.384], [9.624, 7.906, 7.515], [9.881, 9.965, 10.999], [0.158, 8.615, 12.079], [5.74, 1.374, 13.248], [5.674, 10.063, 9.928], [0.422, 7.996, 5.149], [3.143, 0.178, 10.566], [6.688, 5.968, 10.521], [5.337, 6.304, 9.787], [3.931, 3.467, 7.06], [6.352, 2.299, 7.159], [4.395, 0.877, 6.248], [0.125, 0.099, 5.092], [2.744, 9.601, 5.298], [8.877, 6.777, 15.887], [1.488, 8.894, 13.264], [9.46, 7.758, 5.879], [9.064, 3.284, 13.022], [7.792, 2.586, 6.506], [8.871, 6.288, 5.659], [6.626, 2.471, 12.387], [4.123, 1.699, 13.177], [7.459, 7.084, 13.529], [8.246, 1.367, 5.516], [6.634, 9.686, 11.201], [8.867, 2.793, 7.717], [2.911, 5.297, 12.926], [2.251, 5.004, 8.59], [7.91, 5.144, 8.04], [10.443, 6.949, 11.596], [3.472, 9.816, 8.071], [10.386, 9.379, 9.579], [1.949, 9.916, 18.77], [6.167, 5.838, 15.764], [1.494, 9.536, 23.906], [4.51, 2.942, 15.977], [2.861, 7.922, 18.314], [10.257, 4.666, 15.564], [5.625, 6.044, 19.736], [6.737, 6.037, 23.908], [3.23, 9.582, 20.28], [3.43, 4.271, 18.266], [1.809, 7.785, 22.089], [9.552, 9.54, 23.856], [9.548, 6.045, 23.863], [7.843, 3.224, 15.656], [0.915, 1.222, 18.984], [5.589, 0.788, 23.477], [4.339, 4.295, 21.896], [8.181, 6.041, 22.386], [6.117, 0.859, 17.976], [4.53, 7.8, 19.679], [4.339, 0.788, 21.89], [7.065, 4.29, 22.093], [9.717, 4.463, 19.751], [7.064, 0.789, 22.092], [3.15, 6.119, 20.223], [4.295, 6.048, 23.854], [8.395, 5.989, 20.266], [5.827, 2.466, 20.228], [5.593, 4.289, 23.48], [4.761, 0.892, 19.785], [7.063, 7.79, 22.095], [4.842, 4.123, 19.773], [1.812, 0.788, 22.088], [9.591, 0.789, 21.902], [9.551, 2.539, 23.857], [6.738, 9.54, 23.908], [1.81, 4.292, 22.083], [2.927, 9.537, 22.372], [4.296, 9.54, 23.845], [9.592, 0.683, 19.697], [2.363, 8.004, 16.198], [0.346, 0.787, 23.483], [9.59, 4.292, 21.903], [5.589, 7.789, 23.481], [8.432, 7.904, 18.26], [0.347, 4.288, 23.484], [6.092, 10.432, 12.546], [0.344, 7.786, 23.487], [0.454, 6.223, 19.819], [1.493, 6.034, 23.907], [8.314, 9.58, 20.256], [1.494, 2.541, 23.9], [1.238, 9.514, 16.945], [3.248, 2.489, 20.146], [6.312, 2.435, 16.689], [2.93, 6.039, 22.375], [8.179, 9.539, 22.384], [4.296, 2.54, 23.844], [2.239, 2.563, 18.133], [6.738, 2.539, 23.904], [3.417, 0.79, 18.093], [0.337, 9.343, 19.786], [8.181, 2.539, 22.383], [9.603, 7.734, 19.845], [2.928, 2.541, 22.37], [5.699, 9.536, 19.875], [8.932, 2.587, 20.065], [9.592, 7.786, 21.902], [0.908, 4.035, 18.656], [2.082, 5.822, 18.551], [7.085, 9.52, 18.334], [4.338, 7.788, 21.893], [0.651, 6.742, 17.204], [2.176, 1.435, 11.924], [3.867, 9.131, 15.525], [9.594, 9.341, 16.138], [8.851, 0.157, 17.931], [9.757, 0.447, 14.921], [1.389, 3.214, 13.379], [6.163, 3.934, 18.058], [3.489, 0.961, 15.311], [10.257, 2.447, 14.865], [4.212, 4.951, 15.17], [7.287, 9.26, 16.146], [8.099, 5.1, 14.574], [2.562, 7.936, 12.508], [6.982, 6.057, 18.002], [1.005, 8.193, 14.629], [4.659, 6.806, 13.684], [5.94, 1.142, 14.854], [9.08, 5.092, 17.881], [5.71, 7.946, 17.888], [5.994, 8.152, 15.08]]}, "structure_after_r2SCAN": {"cell_angstrom": [10.5, 10.5, 29.0], "elements": "O O O O Si Si O Si Si Si Si O O Si O O O O Si O O O Si O O O Si Si O Si Si Si Si O O O O Si O O O Si O Si O O O O Si O O O O O O Si Si O Si O O O O O Si O O O O Si O O Hf O O O O O O O O O O O O O O Hf O Hf O Hf O O Hf O O O O O Hf Hf O Hf O O O O O Hf O Hf Hf Hf O Hf O Hf O Hf O O O O O O Hf Hf Hf O Hf O O O Hf Hf Hf O O O O Hf Hf O O Ho O Ho O O O O Ho Ho Ho O Ce O Ho O O O O O Ce", "tags": "111001101011111101001001001001000101011101111011100000110100111010100101112111121122211222112212121121212222222112221212121211122212112121121112111111111111111111111", "positions_angstrom": [[1.584, 4.219, 10.963], [8.956, 6.943, 11.143], [1.933, 2.296, 15.942], [1.158, 9.436, 7.169], [10.282, 9.322, 7.975], [7.418, 6.751, 11.734], [0.395, 5.923, 12.63], [3.871, 9.848, 6.483], [1.514, 4.686, 12.543], [7.702, 5.45, 6.435], [4.193, 0.085, 9.361], [4.193, 6.679, 10.836], [0.913, 6.653, 10.213], [10.233, 6.035, 16.335], [8.304, 10.078, 10.963], [7.419, 5.015, 12.391], [6.388, 6.367, 6.235], [2.099, 10.496, 13.325], [8.786, 3.986, 8.828], [4.925, 8.612, 6.313], [10.264, 4.547, 9.078], [4.45, 1.598, 8.805], [5.206, 7.167, 6.996], [0.206, 0.833, 11.371], [5.641, 7.363, 8.561], [8.546, 9.056, 5.395], [3.7, 6.824, 12.357], [4.771, 2.083, 7.291], [7.656, 3.997, 5.7], [1.118, 5.12, 9.674], [1.164, 9.407, 5.557], [3.706, 4.853, 7.891], [9.131, 0.048, 5.798], [4.824, 4.906, 9.054], [3.899, 6.18, 6.956], [8.207, 3.492, 10.272], [9.299, 10.493, 7.428], [7.937, 3.506, 11.885], [6.583, 8.161, 11.371], [3.19, 6.292, 16.118], [9.624, 7.906, 7.515], [9.921, 10.055, 10.94], [0.202, 8.7, 11.984], [5.812, 1.411, 13.109], [5.71, 10.095, 9.843], [0.422, 7.996, 5.149], [3.169, 0.168, 10.56], [6.714, 5.957, 10.465], [5.354, 6.282, 9.747], [3.931, 3.467, 7.06], [6.352, 2.299, 7.159], [4.395, 0.877, 6.248], [0.125, 0.099, 5.092], [2.744, 9.601, 5.298], [9.162, 6.99, 15.54], [1.565, 9.017, 13.076], [9.46, 7.758, 5.879], [9.191, 3.382, 12.89], [7.792, 2.586, 6.506], [8.871, 6.288, 5.659], [6.722, 2.496, 12.292], [4.213, 1.759, 13.025], [7.618, 7.2, 13.353], [8.246, 1.367, 5.516], [6.686, 9.724, 11.093], [8.867, 2.793, 7.717], [2.954, 5.419, 12.906], [2.251, 5.004, 8.59], [7.91, 5.144, 8.04], [10.492, 7.036, 11.487], [3.472, 9.816, 8.071], [10.42, 9.39, 9.56], [2.252, 10.136, 18.408], [6.412, 5.989, 15.533], [1.824, 9.747, 23.513], [4.694, 3.082, 15.727], [3.14, 8.146, 17.965], [10.531, 4.855, 15.27], [5.927, 6.264, 19.386], [7.066, 6.248, 23.516], [3.56, 9.812, 19.89], [3.718, 4.487, 17.894], [2.138, 7.996, 21.696], [9.881, 9.752, 23.463], [9.878, 6.256, 23.47], [8.145, 3.282, 15.444], [1.241, 1.439, 18.69], [5.919, 0.999, 23.084], [4.668, 4.506, 21.503], [8.51, 6.252, 21.994], [6.437, 1.045, 17.685], [4.831, 8.01, 19.302], [4.668, 0.999, 21.498], [7.394, 4.501, 21.7], [10.011, 4.664, 19.375], [7.393, 1.0, 21.7], [3.467, 6.329, 19.844], [4.624, 6.259, 23.461], [8.688, 6.2, 19.864], [6.122, 2.672, 19.862], [5.922, 4.5, 23.088], [5.078, 1.085, 19.414], [7.392, 8.001, 21.702], [5.14, 4.328, 19.397], [2.142, 0.999, 21.696], [9.921, 1.0, 21.51], [9.88, 2.75, 23.465], [7.067, 9.75, 23.516], [2.139, 4.503, 21.69], [3.256, 9.748, 21.98], [4.625, 9.751, 23.453], [9.906, 0.893, 19.315], [2.604, 8.195, 15.889], [0.676, 0.998, 23.091], [9.92, 4.503, 21.511], [5.918, 8.0, 23.088], [8.743, 8.098, 17.878], [0.676, 4.499, 23.092], [6.143, 10.443, 12.453], [0.674, 7.997, 23.094], [0.754, 6.407, 19.49], [1.823, 6.245, 23.514], [8.63, 9.78, 19.863], [1.823, 2.752, 23.507], [1.563, 9.787, 16.565], [3.567, 2.693, 19.752], [6.533, 2.577, 16.391], [3.259, 6.25, 21.983], [8.508, 9.75, 21.992], [4.626, 2.751, 23.452], [2.527, 2.781, 17.796], [7.067, 2.75, 23.512], [3.72, 0.999, 17.684], [0.64, 9.538, 19.385], [8.511, 2.75, 21.99], [9.925, 7.931, 19.462], [3.258, 2.752, 21.978], [6.018, 9.712, 19.508], [9.236, 2.79, 19.678], [9.921, 7.997, 21.51], [1.186, 4.246, 18.278], [2.367, 6.025, 18.212], [7.411, 9.709, 17.981], [4.668, 7.999, 21.5], [0.89, 6.995, 16.923], [2.227, 1.536, 11.818], [4.129, 9.273, 15.223], [9.882, 9.446, 15.83], [9.174, 0.357, 17.548], [9.97, 0.507, 14.56], [1.465, 3.282, 13.287], [6.433, 4.143, 17.708], [3.612, 1.074, 15.138], [10.375, 2.52, 14.72], [4.451, 5.099, 15.01], [7.583, 9.442, 15.808], [8.343, 5.232, 14.397], [2.642, 8.04, 12.359], [7.291, 6.251, 17.723], [1.117, 8.301, 14.444], [4.794, 6.911, 13.529], [6.067, 1.22, 14.703], [9.343, 5.302, 17.516], [6.013, 8.132, 17.493], [6.22, 8.304, 14.859]]}, "notes_on_the_results": {"known_limit": "Where our DFT code holds a lanthanide's 4f shell in the core, it uses pslibrary's PAW files with an added f projector. That projector was set by agreement with VASP, so a repeat in VASP isn't wholly independent. "}, "run_times": ["melt and quench of 2 cells with the learned potential PET-MAD, 64 runs (165 atoms): 2,097 to 5,542 s each on 4 vCPUs (AMD EPYC, Intel Xeon).", "r²SCAN relaxation in our DFT code, 128 runs (165 atoms): 341 to 6,477 s each on 16 vCPUs (AMD EPYC, Intel Xeon).", "HSE06 single point in our DFT code, 4 runs (165 atoms): 601 to 777 s each on 16 vCPUs (AMD EPYC)."]}